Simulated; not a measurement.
{"material": "amorphous Sb₂₈Se₇₂", "family": "infrared chalcogenide glasses", "design": {"base": "Se", "second": "Sb", "second_percent": 28, "third": null, "third_percent": 0, "fourth": null, "fourth_percent": 0}, "nominal_atomic_percent": {"Sb": 28.0, "Se": 72.0}, "method": "A learned potential (a NEP) made 4 melts of about 100 atoms at 1400 K. The DFT code then cooled them on r²SCAN+rVV10's own forces, from 1200 to 300 K at 14 K/ps under 0.3 GPa, at Γ, with large-core PAW datasets, a cutoff of 300 eV, a smearing of 0.15 eV, steps of 10 fs and a loose convergence of the electrons. It then relaxed the atoms and the volume at 0 K, with its usual datasets. The load was chosen to bring six trial glasses near their measured densities when a learned potential cooled them. So fast a quench leaves more disorder than a real glass has, and the composition may really crystallise or unmix. The DFT code calculated the cells in r²SCAN+rVV10 at Γ, without spin. A cell counts as relaxed if no force is over 0.15 eV/Å. A learned potential proposes how the ions follow a strain or a field, and directions in which it slides are pinned. That can leave one cell's modulus a fifth too high. The moduli are Voigt's averages, an upper bound. Neighbours are counted within 0.4 Å of the sum of their covalent radii but not across four-membered rings, and their means are over the atoms. The mean bond length averages each kind of bond's median. The formation energy is from the elements' crystals, in the same build and at the same cutoff but on their own k-meshes, with no correction. The electrons' responses are plain r²SCAN's. ε∞ and the Born charges are by perturbation theory, on a shifted 2×2×2 mesh. The spectrum is the DFT code's, of independent electrons on a 2×2×2 mesh, with the empty bands raised by HSE06's shift. Tauc's line is fitted where α is 100,000 to 400,000 per cm. The index is at 1550 nm, from that spectrum alone. The index leaves out the defects' absorption, below the Tauc gap or under 0.25 eV in r²SCAN. From that cut up to the foot of the range of Tauc's fit, or to 0.2 eV above the cut if that is higher, ε₂ is capped by a curve of Tauc's form, (1 − cut/E)², which is scaled to meet the spectrum there, so that ε₂ falls to zero with no step. That shape is a choice. The index's standard error holds the cut and the cap still. A nearly gapless cell's index can be a fifth from the others'. In plain r²SCAN the mean gap of the cells is 1.21 eV at Γ, but 1.10 eV on the spectrum's mesh, so a gap at Γ can overstate a cell's band gap.", "check_against_measurements": "None of these values has been checked against measurements.", "density_g_per_cm3": {"mean": 4.904, "standard_error": 0.039, "cells": 4}, "youngs_modulus_gpa": null, "refractive_index": {"mean": 3.026, "standard_error": 0.049, "cells": 4}, "static_dielectric_constant": {"mean": 17.311, "standard_error": 1.516, "cells": 4}, "tauc_gap_ev": {"mean": 1.402, "standard_error": 0.034, "cells": 4}, "mean_coordination": {"mean": 2.33, "standard_error": 0.029, "cells": 4}, "mean_bond_length_angstrom": {"mean": 2.558, "standard_error": 0.006, "cells": 4}, "formation_energy_ev_per_atom": {"mean": -0.102, "standard_error": 0.001, "cells": 4}, "reuss_lower_bound_on_youngs_modulus_gpa": null, "neighbours": {"Sb": {"Se": {"number": 3.089, "median_distance_angstrom": 2.626}}, "Se": {"Sb": {"number": 1.201, "median_distance_angstrom": 2.626}, "Se": {"number": 0.833, "median_distance_angstrom": 2.363}}}, "spectrum": {"note": "Near and below the gap it includes the defect states that so fast a quench leaves. There one cell's transition can dominate, and so coarse a mesh can exaggerate it.", "photon_energy_ev": [0.4, 0.9, 1.4, 1.9, 2.4, 2.9, 3.4, 3.9, 4.4], "epsilon_2": [0.0, 0.0, 0.033, 2.261, 6.338, 9.38, 11.457, 11.807, 11.329]}, "each_cells_hse06_gap_between_levels_at_gamma_ev": [1.687, 1.732, 1.464, 1.773], "hse06_shift_of_the_spectrum_ev": 0.459, "each_cells_refractive_index": [3.069, 2.971, 3.137, 2.92], "notes_on_the_results": {"why_null": "Values of youngs_modulus_gpa and reuss_lower_bound_on_youngs_modulus_gpa that aren't known to be sound are left out.", "remarks": ["HSE06's highest filled and lowest empty levels at Γ may be a defect's.", "HSE06's shift is how much further apart it puts the six levels on each side of the gap, on average, than r²SCAN does.", "Tauc's line is fitted to the cells' mean r²SCAN spectrum of independent electrons, raised by HSE06's shift, where α is 100,000 to 400,000 cm⁻¹.", "The cells that have a spectrum have a mean density of 4.904 g/cm³.", "The index depends on the place and the shape of its cut. With a linear ramp from 0.2 eV below the cut to 0.2 eV above it, in place of the cap, it would be 3.026."]}, "run_times": ["melt and quench on a learned NEP in LAMMPS, and an anneal on PET-MAD-S 1.6, of which only 4 hot melts are used here, 6 runs (100 atoms): 668 to 1,206 s each on 4 vCPUs (AMD EPYC, Intel Xeon).", "r²SCAN+rVV10 dynamics in the DFT code, for one of a quench's four stages, 16 runs (100 atoms): 181 to 287 s each on one H100.", "r²SCAN+rVV10 relaxation, 4 runs (100 atoms): 146 to 350 s each on 8 vCPUs (AMD EPYC).", "r²SCAN optical spectrum and HSE06 levels in the DFT code, 4 runs (100 atoms): 142 to 387 s each on 16 vCPUs (AMD EPYC, Intel Xeon).", "r²SCAN+rVV10 elastic constants in the DFT code, with the ions' moves proposed by the learned potential PET-MAD-S 1.6, 4 runs (100 atoms): 186 to 434 s each on 16 vCPUs (AMD EPYC).", "r²SCAN response to a field in the DFT code, 4 runs (100 atoms): 22 to 25 s each on one H100.", "r²SCAN+rVV10 force constants in the DFT code, along moves proposed by the learned potential PET-MAD-S 1.6, 4 runs (100 atoms): 151 to 171 s each on 16 vCPUs (AMD EPYC)."]}